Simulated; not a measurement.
{"what": "One Ar atom of 25 eV hits bare GaN(10-10), along the normal, as an ion from a plasma would", "aimed_at": "point 1 of an evenly scattered sequence", "series": "Other records change one of the energy, the projectile, the angle, the aim and the surface.", "method": "Born–Oppenheimer dynamics on r²SCAN forces from plane-wave PAW DFT in VASP, at a cutoff of 400 eV, with the PAW files Ga_d_GW, N_GW_new and Ar_GW, the Γ point, Gaussian smearing of 0.08 eV and no dipole correction. Our script moved the atoms by velocity Verlet, with a varying time step. The slab was relaxed in r²SCAN, to forces of 0.03 eV/Å, and starts at rest, with no thermal or zero-point motion. The Ar arrives as a neutral atom with 25 eV far from the surface, and stands for an ion that has been neutralised on its way in. The atoms at the slab's back are on weak springs, with friction and a mass of at least 16 daltons, so that they take up the shock as a deep solid would. Atoms over 5.6 Å to the side of the first contact have a weaker friction, which takes up what would have spread sideways, unless the projectile has touched them or they're off their sites. Spin-polarised states are tried as atoms come loose. They're also tried every 70 steps while a bond is broken. From 100 fs on, up to 32 more trials come every four steps while a recoil of B, C, N, O, S, Se, Mo or W that has been torn from its bonds has no moment, or has come back with a high spin (when a lower one is tried), and up to 20 of them every ten steps while a bond is broken and there's no spin. A torn recoil counts as loose. If a trial's state is lower, and the atom or group that gains the moment is loose, that gets the difference back as motion, having been pulled back by too high a state. Otherwise the difference is lost. Whatever comes clear of the slab is taken out of the cell, and its energy is corrected for the rest of its way by calculating it and the slab apart. The run ends 60 fs after the last atom had 1 eV or was on its way out, or at a limit of time or steps. It goes on for up to 510 fs after the hardest collision while a halogen, or a projectile heavier than He, is driven in and most of the energy is potential, since it may then rebound. If a bond has changed, an atom other than H is over 2 Å from its place, or the slab has gained or lost an atom, it's then relaxed with its back held, which is a sudden quench.", "surface": "The slab was cut from the bulk crystal, with 4 bilayers and a bare, relaxed back. The lowest 2 are held. For this impact it was repeated sideways, to 2 times the area and thickened by 2.8 Å of its crystal. The cell is Ga₁₂₀N₁₂₀, over 197 Å², and 11.9 Å thick. Here only 48 atoms count as its back, and the rest are free.", "known_errors": "This is one trajectory, and no yield or mean. The first collision changes smoothly with the aim and the energy, but what leaves and what damage stays can change wholly with a shift of a few tenths of an Å, as a real surface's vibrations would bring. The surface is undamaged, where one under a plasma is soon disordered. The electrons stay in their ground state, so an ion's neutralisation energy and any heating of the electrons are left out. Along the part of its path that lies no more than 1 Å outside the slab, Lindhard and Scharff's formula puts the projectile's loss to them at 1.1 eV (5% of its energy), which is only a rough guide for so slow an atom. The usual cells' sizes and frictions were tested with the learned potential NEP89 and a ZBL repulsion, on 780 impacts of Ar at 25 to 75 eV on 13 surfaces, against cells of about 800 to 1,500 atoms, which for the amorphous ones were wider but no deeper. The projectile's fate was the same in 97%, and the energy that it kept differed by a mean 0.4% of the impact's. Where either cell lost an atom off its top, both lost as many in about 70%. The counts of broken bonds differed by 28% of their mean. This sort of impact hasn't been checked against measurements.", "depths": "Depths count down from the host's top, which is the highest atom of its own elements in the slab at rest, outside any loose molecule, and are negative above that. Bonds are judged by distance.", "first_atoms_near_the_line_of_flight_in_r²SCAN": [{"atom": "N", "depth_Å": 0.0, "off_the_line_by_Å": 1.79, "bonded_to": "3 Ga", "its_shortest_bond_Å": 1.81, "Bader_charge_e": -1.52}, {"atom": "Ga", "depth_Å": 0.27, "off_the_line_by_Å": 1.8, "bonded_to": "3 N", "its_shortest_bond_Å": 1.81, "Bader_charge_e": 1.49}, {"atom": "Ga", "depth_Å": 0.82, "off_the_line_by_Å": 1.46, "bonded_to": "4 N", "its_shortest_bond_Å": 1.89, "Bader_charge_e": 1.61}, {"atom": "N", "depth_Å": 0.91, "off_the_line_by_Å": 1.34, "bonded_to": "4 Ga", "its_shortest_bond_Å": 1.9, "Bader_charge_e": -1.56}], "outcome_in_r²SCAN": "The Ar is reflected, and keeps 3.41 eV (13.7% of its energy). Nothing else leaves within 368 fs. No bond is left broken or new.", "the_trajectory_in_r²SCAN": {"fs": 368, "steps": 166, "the_projectile's_greatest_depth_Å": 0.57, "its_closest_approaches_Å": {"Ga": 1.81, "N": 1.95}, "what_came_clear": [{"what": "Ar", "through": "the top", "clear_after_fs": 213, "kinetic_energy_far_away_eV": 3.41, "degrees_from_the_normal": 18, "turned_by_degrees": 162, "cost_of_the_rest_of_its_way_when_taken_out_eV": 0.03}], "greatest_kinetic_energy_of_one_of_the_slab's_atoms_eV": {"Ga": {"in_the_trajectory": 2.66, "from_a_head-on_collision_of_two_free_atoms": 23.16}, "N": {"in_the_trajectory": 2.37, "from_a_head-on_collision_of_two_free_atoms": 19.22}}, "where_the_energy_is_at_the_end_eV": {"the_motion_of_all_that_left": 3.41, "the_motion_of_all_that_stayed": 7.75, "potential_energy": 9.94, "taken_up_by_friction": 4.22, "lost_by_the_total's_error": -0.33}, "some_steps": {"columns": ["fs", "the projectile's depth, Å", "its kinetic energy, eV", "its nearest atom, Å", "the slab's kinetic energy, eV", "the potential energy, eV"], "rows": [[1.2, -3.17, 25.04, "N 3.64", 0.0, -0.04], [7.1, -2.52, 25.05, "N 3.09", 0.0, -0.01], [13.0, -1.87, 24.62, "N 2.60", 0.01, 0.43], [18.9, -1.23, 22.47, "N 2.22", 0.09, 2.51], [26.4, -0.52, 14.51, "Ga 1.93", 1.03, 9.55], [30.6, -0.21, 8.68, "Ga 1.83", 2.6, 13.83], [37.7, 0.14, 3.25, "Ga 1.84", 5.53, 16.34], [77.2, 0.54, 0.16, "N 2.35", 5.07, 19.85], [127.7, -0.5, 2.47, "Ga 2.88", 5.86, 16.52], [160.8, -1.67, 3.36, "Ga 3.10", 8.54, 12.68], [177.6, -2.32, 3.47, "Ga 3.41", 9.48, 11.48], [209.1, -3.55, 3.45, "N 4.14", 10.47, 9.97], [249.2, null, null, null, 10.34, 9.35], [331.8, null, null, null, 8.86, 9.42]]}}, "the_hardest_collision": {"about": "The step with the greatest force on the projectile, before anything had left. Its potential energy counts from the slab at rest and the projectile far away, and is a single point in each method on r²SCAN's structures.", "fs": 30.6, "depth_Å": -0.21, "nearest_atom": "Ga", "distance_Å": 1.83, "r²SCAN_force_eV_per_Å": 20.6, "the_projectile's_kinetic_energy_eV": 8.68, "potential_energy_eV": {"r²SCAN": 13.82, "r²SCAN+rVV10": 13.59, "PBEsol": 12.93, "RPBE": 14.64, "HSE06": 13.87}, "the_methods'_spread": "1.71 eV, which is 7% of the impact's energy", "potential_energy_in_tests_eV": {"r²SCAN with a cutoff of 600 eV": 13.77}}, "starting_structure": {"about": "36 atoms at and beneath the first contact, relaxed in r²SCAN. All places are in Cartesian Å, with x and y from the aim, and z from the host's top. The line of flight crosses x = y = 0 at z = 1.99.", "cell": [[10.845, 0.0, 0.0], [0.97, 18.19, 0.0], [0.0, 0.0, 25.9]], "r²SCAN_gap_on_these_k-points_eV": 1.95, "atoms": ["N 0.29 -1.76 0.00", "N 3.08 -0.24 0.00", "N -2.19 2.79 0.00", "N -2.51 -3.27 0.00", "N 0.61 4.30 0.00", "Ga -1.32 1.22 -0.27", "Ga 1.48 2.73 -0.27", "Ga 1.16 -3.33 -0.27", "Ga -4.10 -0.30 -0.27", "Ga 3.94 -1.81 -0.27", "Ga -1.40 -1.98 -0.81", "Ga -1.08 4.08 -0.81", "Ga 4.19 1.05 -0.81", "Ga 1.39 -0.46 -0.82", "Ga -3.87 2.57 -0.82", "N -2.32 -0.26 -0.91", "N 3.27 2.77 -0.91", "N 2.94 -3.30 -0.91", "N 0.47 1.25 -0.91", "N 0.15 -4.81 -0.91", "N -1.12 -2.53 -2.76", "N -0.80 3.54 -2.76", "N 4.46 0.51 -2.76", "N 1.67 -1.01 -2.76", "N -3.59 2.02 -2.76", "Ga 0.13 1.84 -2.81", "Ga -2.66 0.32 -2.81", "Ga 2.61 -2.71 -2.81", "Ga -0.19 -4.22 -2.81", "Ga 2.93 3.35 -2.81", "Ga -0.02 -1.23 -3.67", "Ga 2.77 0.29 -3.67", "Ga -2.81 -2.74 -3.67", "N -0.95 0.50 -3.69", "N 1.84 2.01 -3.69", "N -3.74 -1.02 -3.69"]}, "run_times": ["r²SCAN relaxation in VASP (240 atoms): 4,688 s on 32 vCPUs (Intel Xeon).", "single points of a free atom or molecule in VASP, in several spin states (r²SCAN), 2 runs (1 atoms): 32 to 34 s each on 16 vCPUs (AMD EPYC, Intel Xeon).", "a leg of a r²SCAN trajectory in VASP, 11 runs (241 atoms): 1,566 to 9,457 s each on 32 vCPUs (AMD EPYC, Intel Xeon).", "single points in VASP (r²SCAN, r²SCAN+rVV10, PBEsol, RPBE), 2 runs (240 to 241 atoms): 1,418 to 2,270 s each on 32 vCPUs (AMD EPYC).", "single points of a free atom or molecule in VASP, in several spin states (r²SCAN, r²SCAN+rVV10, PBEsol, RPBE) (1 atoms): 54 s on 16 vCPUs (AMD EPYC).", "r²SCAN relaxation in VASP, after an impact (240 atoms): 3,575 s on 32 vCPUs (Intel Xeon).", "r²SCAN single point in VASP, with Bader's charges by critic2 (240 atoms): 764 s on 32 vCPUs (Intel Xeon).", "single points in VASP (r²SCAN, HSE06), 2 runs (240 to 241 atoms): 10,512 to 12,133 s each on 32 vCPUs (AMD EPYC).", "single points of a free atom or molecule in VASP, in several spin states (r²SCAN, HSE06) (1 atoms): 52 s on 16 vCPUs (AMD EPYC).", "single point in VASP (r²SCAN), 2 runs (240 to 241 atoms): 1,373 to 1,862 s each on 32 vCPUs (AMD EPYC, Intel Xeon)."]}